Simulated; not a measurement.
{"material": "amorphous As₁₆Se₈₄", "nominal_atomic_percent": {"As": 16.0, "Se": 84.0}, "how_its_cells_were_made": "A learned potential (a NEP) cooled 6 melts of about 100 atoms (starting temperature 1200 K) at 0.7 K/ps, under 0.3 GPa, and another, PET-MAD, annealed them. VASP, in r²SCAN+rVV10 without spin, then relaxed each glass's atoms and volume at 0 K. The melts were cooled under a load, which was chosen to bring six trial glasses near their measured densities. So fast a quench leaves more disorder than a real glass has, and the composition may really crystallise or unmix.", "cell": "Number 6 of 6. One cell's values scatter about the glass's.", "atoms_in_the_cell": {"As": 16, "Se": 84}, "structure": {"method": "A learned potential's quench, last relaxed in r²SCAN+rVV10 by our DFT code.", "cubic_cell_side_angstrom": 14.495, "positions_angstrom": {"As": [[1.37, 3.3, 14.32], [8.62, 4.84, 0.35], [4.65, 9.8, 14.01], [12.47, 10.77, 5.68], [5.77, 6.14, 7.25], [9.99, 7.95, 10.82], [11.87, 7.35, 13.67], [13.42, 11.83, 10.56], [6.26, 14.13, 10.79], [7.15, 13.41, 5.89], [11.34, 2.95, 8.38], [3.01, 2.02, 8.89], [4.82, 3.69, 12.69], [1.42, 2.11, 3.44], [2.23, 10.79, 11.68], [3.6, 4.5, 4.88]], "Se": [[6.36, 12.09, 1.3], [4.56, 4.7, 10.52], [4.38, 7.16, 3.14], [0.01, 14.13, 13.04], [0.28, 5.49, 5.28], [6.96, 12.51, 12.48], [2.06, 3.89, 7.68], [3.43, 2.11, 4.81], [5.95, 10.45, 11.99], [12.86, 12.68, 7.1], [10.79, 11.9, 4.32], [2.54, 1.74, 1.33], [12.16, 7.68, 4.36], [5.99, 3.31, 9.24], [11.1, 14.49, 10.92], [6.66, 6.63, 2.93], [3.61, 11.65, 3.54], [11.18, 9.36, 7.14], [14.28, 1.37, 6.97], [12.27, 2.56, 2.49], [8.02, 0.38, 7.6], [2.24, 7.03, 9.46], [1.08, 14.31, 4.24], [9.72, 2.73, 14.48], [12.42, 0.95, 12.84], [5.94, 4.55, 5.39], [12.7, 4.29, 0.96], [8.02, 1.77, 13.14], [5.72, 10.74, 3.22], [13.02, 6.48, 6.3], [8.01, 7.49, 12.12], [4.13, 13.18, 10.14], [8.78, 1.32, 3.25], [5.53, 7.55, 14.15], [6.77, 0.59, 4.17], [12.45, 9.67, 1.93], [2.29, 10.23, 2.16], [8.07, 5.16, 12.49], [3.54, 5.07, 2.52], [7.91, 13.23, 9.28], [10.56, 10.94, 8.82], [11.3, 5.14, 9.36], [1.84, 2.22, 10.97], [2.99, 4.98, 13.6], [4.79, 13.72, 6.33], [13.5, 2.28, 9.07], [6.54, 3.92, 1.22], [9.19, 3.5, 4.08], [0.03, 11.61, 8.38], [11.51, 0.18, 0.26], [8.1, 6.19, 7.72], [9.92, 7.12, 3.9], [0.96, 9.04, 6.47], [4.76, 11.2, 9.05], [11.84, 14.0, 3.98], [8.54, 12.75, 1.6], [1.64, 0.28, 7.82], [1.23, 11.74, 0.74], [13.86, 13.56, 2.82], [2.08, 7.25, 5.69], [9.62, 11.18, 0.05], [11.98, 4.52, 11.58], [11.49, 3.39, 4.56], [0.45, 4.89, 1.38], [3.61, 1.56, 12.36], [0.45, 13.68, 10.81], [7.31, 8.03, 1.11], [8.1, 4.32, 9.28], [10.02, 1.9, 10.24], [0.77, 8.71, 8.95], [13.67, 8.29, 0.47], [11.24, 9.32, 12.37], [6.42, 1.65, 0.32], [2.83, 8.75, 12.83], [8.78, 9.77, 9.77], [5.71, 8.4, 6.35], [0.81, 5.12, 9.18], [8.82, 9.18, 4.23], [2.71, 12.38, 13.52], [13.45, 6.22, 12.2], [7.96, 9.14, 6.41], [3.98, 11.59, 6.82], [11.83, 11.59, 0.63], [14.43, 10.21, 12.01]]}}, "density": {"method": "The volume that VASP's r²SCAN+rVV10 gave after the learned potential's quench.", "known_error": "It was about 4% under the measured density in 32 chalcogenide glasses and films.", "g_per_cm3": 4.27}, "thermal_conductivity": {"method": "Calculated by the harmonic theory of Allen and Feldman, in r²SCAN+rVV10 without spin, by our plane-wave PAW DFT code. That relaxed the cell's atoms again at its volume, to 0.003 eV/Å, and found its force constants by perturbation theory, at 300 eV and Γ. They were interpolated to 4×4×4 wavevectors, with the long-ranged forces of the Born charges. A mode's diffusivity sums its couplings to the others by the heat flux, and we gave that sum's delta function a Gaussian's standard deviation of 0.35 meV, which is four spacings of the lower half of the modes. The modes have Bose–Einstein statistics, and the structure is frozen at every temperature. Anharmonicity, the long free paths of sound waves, any electrons' heat and a film's interfaces are left out.", "known_error": "It usually reads low, and it failed its check on changes. For about 35 chalcogenide glasses and films at room temperature, it gave a median of about 0.75 of the measured value, and 0.6 to 1.15 for eight in ten. Most bulk selenides read about 0.7, as did Ge₂Sb₂Te₅, the best-measured film, while one laboratory's films and two Te-rich glasses mostly read high. It followed the changes among bulk Ge–Ga–Se glasses, but among like tellurides it did worse than assuming none. Other temperatures are unchecked, and many such glasses soften or crystallise below 600 K.", "cautions": ["Some of these results are doubtful; see the notes after them."], "at_300_k_w_per_m_k": 0.132, "along_x_y_and_z_at_300_k_w_per_m_k": [0.139, 0.124, 0.134], "by_temperature_w_per_m_k": {"100 K": 0.122, "150 K": 0.128, "200 K": 0.13, "250 K": 0.132, "300 K": 0.132, "400 K": 0.133, "500 K": 0.133, "600 K": 0.133}, "notes_on_the_results": {"cautions": ["In this cell, some interpolated modes away from Γ are imaginary, and are left out."]}}, "dielectric_response": {"method": "Perturbation theory in r²SCAN+rVV10 by our DFT code, on one shifted k-point, with the ions' part from the harmonic modes at Γ. One soft mode can dominate that part in a cell.", "known_error": "These weren't checked against measurements, and defect levels in a quenched cell's gap can inflate them. In 99 chalcogenide cells the electronic constant was a median 6% above that of a method in VASP, and the static one 9%.", "electronic_dielectric_constant": 7.69, "static_dielectric_constant": 9.56, "mean_born_charges_e": {"As": 1.44, "Se": -0.27}}, "run_times": ["r²SCAN+rVV10 relaxation, perturbation theory with a field and Allen–Feldman sums in our DFT code (100 atoms): 1,097 s on 16 vCPUs (AMD EPYC)."]}